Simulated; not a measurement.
{"formula": "C18H16N14O2Zn", "space_group": "P-1", "property": "orbital make-up of the electronic states", "method": {"name": "r²SCAN+rVV10, with Löwdin's projections of the states", "program": "our DFT code", "known_error": "In our tests on 61 crystals, our DFT code and VASP agreed within 0.05 eV on a centre and 1 point on a share nine times in ten, but another choice of orbitals often changes a share by 10 to 60% of itself, and typically moves a centre by 0.1 eV, or by 0.3 for an early metal's d and 0.7 for a metal's p."}, "notes": ["Our DFT code projects the states on free atoms' orbitals, made orthogonal by Löwdin's method, and our own script averages over energy, so counts and shares are approximate.", "A shell's centre is the mean energy of the middle 80% of its filled states, over all its element's atoms, and its marks are the means around their 10% and 90% points. Its count includes its share of the bonds, so a formally empty shell has one too.", "In our tests against measurement (in arXiv:1505.05245 and arXiv:2007.11150), r²SCAN put the d states of Zn and Cd 1.6 to 3.2 eV too high.", "Energies are from the valence-band top, and states are counted down to −12 eV, or −17 for Zn 3d. A shell may have gaps between its marks, so its centre is a mean and needn't be a level. Weight in a distant band can pull a mark far out, and the centre too.", "The shares of the highest filled and the lowest empty state are means over any states that are degenerate with them. Those within 0.3 eV can differ, since a flatter band nearby can outweigh that state.", "The rest of the states lies in shells that aren't named, such as most elements' outer s, or in no orbital, as between the atoms. Most metals' empty p shells aren't projected on, so their neighbours' counts and shares take in part of that weight.", "The remaining notes are on the crystal's structure and ground state.", "The gap in r²SCAN+rVV10 is typically 20 to 30% too narrow, by our tests."], "caution": "Some of these results are doubtful; see the notes after them.", "values": {"filled_shells": {"Zn 3d": {"electrons_per_atom": 10.0, "centre_eV": -4.31, "lower_mark_eV": -5.5, "upper_mark_eV": -2.3}, "C 2p": {"electrons_per_atom": 2.7, "centre_eV": -5.01, "lower_mark_eV": -9.9, "upper_mark_eV": -1.0}, "O 2p": {"electrons_per_atom": 5.1, "centre_eV": -4.13, "lower_mark_eV": -7.7, "upper_mark_eV": -1.4}, "N 2p": {"electrons_per_atom": 3.4, "centre_eV": -4.3, "lower_mark_eV": -10.1, "upper_mark_eV": -1.1}, "H 1s": {"electrons_per_atom": 0.6, "centre_eV": -6.36, "lower_mark_eV": -9.9, "upper_mark_eV": -3.4}}, "shares_within_0.3_eV_of_the_valence_band_top_percent": {"C 2p": 65, "N 2p": 34, "the rest": 1}, "shares_within_0.3_eV_of_the_conduction_band_bottom_percent": {"C 2p": 70, "N 2p": 26, "the rest": 4}, "shares_of_the_highest_filled_state_percent": {"C 2p": 65, "N 2p": 34, "the rest": 1}, "shares_of_the_lowest_empty_state_percent": {"C 2p": 71, "N 2p": 25, "the rest": 4}}, "structure": {"cell": {"a": 7.271, "b": 7.581, "c": 9.31, "alpha": 99.72, "beta": 96.35, "gamma": 110.29}, "sites": [["Zn", "1a", 0, 0, 0], ["C", "2i", 0.0747, 0.0737, 0.3362], ["C", "2i", 0.1166, 0.3416, 0.2793], ["C", "2i", 0.2577, 0.7154, 0.5052], ["C", "2i", 0.2728, 0.5456, 0.5329], ["C", "2i", 0.3587, 0.8871, 0.6087], ["C", "2i", 0.3827, 0.5451, 0.6649], ["C", "2i", 0.4041, 0.9262, 0.158], ["C", "2i", 0.4768, 0.8906, 0.7395], ["C", "2i", 0.484, 0.7177, 0.767], ["O", "2i", 0.1919, 0.2392, 0.9229], ["N", "2i", 0.0501, 0.1545, 0.2196], ["N", "2i", 0.1529, 0.199, 0.4633], ["N", "2i", 0.1701, 0.7025, 0.9981], ["N", "2i", 0.1792, 0.3705, 0.4255], ["N", "2i", 0.2347, 0.8898, 0.0629], ["N", "2i", 0.294, 0.6295, 0.0501], ["N", "2i", 0.4437, 0.7656, 0.1512], ["H", "2i", 0.0289, 0.9203, 0.3255], ["H", "2i", 0.1234, 0.4528, 0.2194], ["H", "2i", 0.1677, 0.7136, 0.4037], ["H", "2i", 0.2249, 0.3763, 0.9699], ["H", "2i", 0.3115, 0.2332, 0.8857], ["H", "2i", 0.3486, 1.0198, 0.5872], ["H", "2i", 0.3917, 0.4118, 0.6857], ["H", "2i", 0.4284, 0.2814, 0.131]], "relaxed_in": "r²SCAN+rVV10", "starting_structure": "a measured one from the Crystallography Open Database"}, "ground_state": {"method": "r²SCAN+rVV10", "program": "our DFT code", "energy_above_hull_meV_per_atom": 235, "magnetic_order": "none"}, "notes_on_the_results": {"notes": ["What a shell has below the lowest energy that is counted, as in the 2s bands of N, O and F, is left out, so its count can be short. That limit may run through a band here, so the marks and centres of N 2p may depend on it."]}, "run_times": {"this_property": ["Our DFT code, r²SCAN+rVV10 single point with density of states (51 atoms, 48 k-points, 432-point k-mesh for the density of states): 1.8 min on 16 vCPUs (AMD EPYC)."]}}